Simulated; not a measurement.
{"formula": "SrGa2I4", "space_group": "C2/m", "property": "relaxed structure and formation energy", "method": {"name": "r²SCAN+rVV10", "program": "our DFT code"}, "notes": ["A learned potential took the relaxation's first steps, and DFT finished it. No distortion of lower symmetry was looked for, except any that an order of spins or orbitals brings, so the crystal may be unstable against one.", "The values with spin–orbit coupling rest on a further run, with no atom moved. All the others leave it out. In our tests on six compounds, our DFT code and VASP differed by 0.01 eV per atom on average in the coupling's effect on the formation energy.", "The hull is built from a list of measured and predicted phases of these elements, in the same method. Most of those were relaxed by a learned potential and then loosely by DFT, which in a few left the potential's cell as it was.", "A label such as I1 counts that element's sites, in the structure's order.", "Our list of phases has no other structure of this formula, so none was compared.", "The gap of a halide in r²SCAN+rVV10 is typically 25 to 35% too narrow, by our tests."], "structure": {"cell": {"a": 17.173, "b": 4.696, "c": 7.848, "beta": 116.8}, "sites": [["Sr", "2a", 0, 0, 0], ["Ga", "4i", 0.2652, 0, 0.2871], ["I", "4i", 0.1227, 0, 0.4633], ["I", "4i", 0.377, 0, 0.0405]], "relaxed_in": "r²SCAN+rVV10", "before_relaxation": {"source": "a calculated one from the Alexandria database", "space_group": "C2/m", "cell": {"a": 17.608, "b": 4.749, "c": 8.307, "beta": 117.39}, "sites": [["Sr", "2a", 0, 0, 0], ["Ga", "4i", 0.2685, 0, 0.292], ["I", "4i", 0.1279, 0, 0.4432], ["I", "4i", 0.3756, 0, 0.0267]]}}, "values": {"formation_energy_eV_per_atom": -0.945, "energy_above_hull_meV_per_atom": 116, "cohesive_energy_eV_per_atom": 2.92, "band_gap_eV": 2.63, "gap_is_direct": true, "least_direct_gap_eV": 2.63, "density_g_per_cm3": 4.32, "volume_Å3_per_atom": 40.35, "magnetic_order": "none", "formation_energy_with_spin_orbit_eV_per_atom": -0.93, "band_gap_with_spin_orbit_eV": 2.55, "least_direct_gap_with_spin_orbit_eV": 2.55, "dimensions_of_bonding": 3, "is_polar": false, "nearest_neighbours_Å": {"Ga–I": 3.11, "Sr–I": 3.27}, "neighbours": {"Sr": "6 I (4 at 3.27 and 2 at 3.28 Å) [SrI₆ octahedron]", "Ga": "6 I at 3.11 to 3.52 Å [GaI₆ octahedron, uneven bonds, angles 84 to 98°]", "I1": "3 Ga (2 at 3.11 and 1 at 3.31 Å) and 1 Sr at 3.28 Å", "I2": "2 Sr at 3.27 Å and 3 Ga (1 at 3.28 and 2 at 3.52 Å)"}, "lowest_mixture_of_other_formulas": [{"formula": "SrGa2I6", "space_group": "R3", "share_of_atoms": 0.643, "formation_energy_eV_per_atom": -1.002, "structure_is_from": "OQMD"}, {"formula": "SrI2", "space_group": "Pnma", "share_of_atoms": 0.214, "formation_energy_eV_per_atom": -1.944, "structure_is_from": "the Materials Project"}, {"formula": "Ga", "share_of_atoms": 0.143}], "energy_above_that_mixture_meV_per_atom": 116}, "notes_on_the_results": {"notes": ["Through its 6 I, Sr shares faces with 2 Ga, edges with 2 Sr, and corners with 12 Ga. Through its 6 I, Ga shares a face with 1 Sr, edges with 6 Ga, and corners with 6 Sr.", "The formation energy is relative to fcc Sr (ferromagnetic in r²SCAN+rVV10, unlike the real metal; the moments lower that metal by about 8 meV per Sr atom), α-Ga and solid I₂.", "No moments survive from a start with parallel spins.", "The band gap is direct, at the zone-boundary point k = (1, 0, 0). Here k is in the reciprocal axes of the conventional cell."], "on_the_method": {"known_error": "On compounds with a large volume per atom in our tests, it missed measured formation enthalpies by 0.06 eV per atom and volumes by 1.7% on average. Its competing phases and elements may have used any of our builds. Put on one zero, their energies agreed within 0.13 meV per atom in nine of ten, but about one magnetic run in fifty ended in another state."}}, "run_times": {"relaxation_and_ground_state": ["The learned potential PET-MAD, first guess at the structure, which DFT may not use (7 atoms): 14 s on 4 vCPUs (AMD EPYC).", "Our DFT code, r²SCAN+rVV10 single point, 2 runs (7 atoms): 9 s (24 k-points) and 19 s (36 k-points, spin-polarised) on 4 vCPUs (Intel Xeon).", "Our DFT code, r²SCAN+rVV10 relaxation (7 atoms, 36 k-points, 8 steps): 33 s on 4 vCPUs (Intel Xeon).", "Our DFT code, r²SCAN+rVV10 relaxation (7 atoms, 135 k-points, 3 steps): 15 s on 16 vCPUs (Intel Xeon).", "Our DFT code, r²SCAN+rVV10 single point with band energies, 2 runs (7 atoms, 36 k-points): 11 s (bands at 5 k-points) and 30 s (bands at 62 k-points) on 4 vCPUs (Intel Xeon).", "Our DFT code, r²SCAN+rVV10+SOC single point with band energies (7 atoms, 24 k-points, bands at 10 k-points): 10 s on 16 vCPUs (Intel Xeon).", "Together these used 14 vCPU-minutes."]}}